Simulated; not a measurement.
{"formula": "BAs", "space_group": "F-43m", "property": "a dopant's or impurity's charge states, levels and formation energy", "of": {"defect": "Pb on B's site"}, "series": ["Guests on B's site in BAs (F-43m)", "Pb on B's site in different crystals"], "results": {"r²SCAN": {"method": {"name": "r²SCAN supercell at one k-point, searched from several starting structures in PBEsol, corrected for its size, and set against HSE06's band edges, with the energies of the states that are stable or nearly so from a larger supercell of 128 atoms at four k-points", "program": "VASP 6.6.1 for the supercells and the alignment of the band edges, and our DFT code for the host's permittivities, gap in HSE06 and competing phases, with our own scripts for the search, the relaxations and the size correction", "known_error": "As it's run here, 16 levels of single donors were 0.12 eV from measured ones on average, or 39% of their mean depth. It gave no value for 4 more, which may be the harder ones. The tests of the method as it's run here weren't blind: the calculation, and our rules for which values count, were refined after results on those cases had been seen, though nothing was fitted to them. With earlier builds and no larger supercell, a blind test missed our pass mark on 20 donors, whose depths were 0.15 eV from measured ones on average (75% of the mean depth). Formation energies were checked only for 8 interstitial 3d metals in Si, and were 0.43 eV (16%) from measured ones on average, and mostly too low.", "formation_energies": "They are VASP's, all lowered by 0.03 eV, which is our DFT code's difference from it on single points at a charge of +1, each with its own elements. That is because VASP's PAW files here are lighter."}, "values": {"host_band_gap_in_HSE06_eV": 1.83, "stable_charges": [1, 0], "further_charges_may_be_stable": true, "transition_levels": [{"charges": "+1/0", "above_valence_band_eV": 1.74, "below_conduction_band_eV": 0.09, "kind": "probably a shallow donor"}], "formation_energy_with_fermi_level_at_valence_band_top_eV": {"+1": 4.06, "0": 5.8}, "formation_energy_with_fermi_level_in_mid_gap_eV": 4.98, "growth_for_these_energies": {"favours_the_defect": "most", "chemical_potentials_from_elements_at_0_K_eV": {"Pb": -0.22, "B": -0.24}, "in_equilibrium_with": ["the phases into which the crystal would decompose, in its place", "elemental As", "solid PbAs₇ (structure by analogy)", "solid B₆As from the Materials Project"]}, "unpaired_electrons": {"+1": 0, "0": 1}}, "bader_charges": {"method": "Bader's partition of r²SCAN's density in our DFT code, on VASP's structures and spins, in units of e. They are usually much smaller than formal charges.", "by_the_cell's_charge": {"+1": {"guest": 0.44, "atom_that_it_replaces": 0.21, "nearest_neighbours": [{"element": "As", "count": 4, "mean_charge": -0.34, "in_the_perfect_crystal": -0.21}]}, "0": {"guest": 0.4, "atom_that_it_replaces": 0.21, "nearest_neighbours": [{"element": "As", "count": 4, "mean_charge": -0.37, "in_the_perfect_crystal": -0.21}]}}}, "second_code": {"method": "Our DFT code repeated the stable states in r²SCAN as single points on VASP's structures and spins, with its own PAW files and its own energies of the elements. It then searched each for a lower electronic state, with the spin free and the atoms held. The structures, the band edges, any change in a larger supercell and any hydrogen-like estimate are taken from the first calculation, so those aren't checked.", "levels_above_valence_band": {"(+1/0)": {"VASP_eV": 1.74, "dft_eV": 1.74, "difference_as_percent_of_the_gap": 0.3}}, "formation_energy_from_the_elements_in_mid_gap": {"VASP_eV": 5.03, "dft_eV": 5.0, "difference_as_percent": -0.5}, "search_by_charge": {"+1": "It found no state more than 0.05 eV lower.", "0": "It found no state more than 0.05 eV lower."}}}, "HSE06": {"method": {"name": "HSE06 supercell at one k-point, with the atoms relaxed from where r²SCAN left them after a search in PBEsol, and corrected for its size, with r²SCAN's changes of energy in a larger supercell of 128 atoms at four k-points", "program": "Our DFT code, after the semilocal runs in VASP 6.6.1, with our own scripts for the search, the relaxations and the size correction", "known_error": "As it's run here, 19 levels of single donors were 0.10 eV from measured ones on average, or 32% of their mean depth. It gave no value for 1 more, which may be the harder ones. The tests of the method as it's run here weren't blind: the calculation, and our rules for which values count, were refined after results on those cases had been seen, though nothing was fitted to them. With an earlier build of VASP, no larger supercell and the atoms held, a blind test missed our pass mark on 20 donors, whose depths were 0.13 eV from measured ones on average (59% of the mean depth)."}, "values": {"host_band_gap_eV": 1.83, "stable_charges": [1, 0], "further_charges_may_be_stable": true, "transition_levels": [{"charges": "+1/0", "above_valence_band_eV": 1.65, "below_conduction_band_eV": 0.18, "doubt": "One of its states may have a widely spread carrier, so it is less sure"}]}}, "DD-RSH-CAM": {"method": {"name": "DD-RSH-CAM supercell at one k-point, with the atoms relaxed from where r²SCAN left them after a search in PBEsol, and corrected for its size, with r²SCAN's changes of energy in a larger supercell of 128 atoms at four k-points", "program": "Our DFT code, after the semilocal runs in VASP 6.6.1, with our own scripts for the search, the relaxations and the size correction", "known_error": "As it's run here, 20 levels of single donors were 0.15 eV from measured ones on average, or 50% of their mean depth, and mostly too deep. The tests of the method as it's run here weren't blind: the calculation, and our rules for which values count, were refined after results on those cases had been seen, though nothing was fitted to them. With an earlier build of VASP, no larger supercell and the atoms held, a blind test missed our pass mark on 17 donors, whose depths were 0.19 eV from measured ones on average (79% of the mean depth)."}, "values": {"stable_charges": null, "transition_levels": null}}}, "agreement": "The functionals r²SCAN and HSE06 agree that this defect can turn positive (a donor level), and that it is stable at a charge of +1 and 0. A level counts here however deep it is, and needn't dope the crystal. Further charges may be stable in each. The defect has no settled list of charges in DD-RSH-CAM. The one level that can be compared is (+1/0): r²SCAN and HSE06 put it 95% and 90% of the way up their gaps, and differ by 5% of the gap. Levels that aren't settled in DD-RSH-CAM are left out of this comparison, and may differ more. These results aren't independent: the hybrids start from r²SCAN's structures and spins, or from each other's, and try no other charge, and r²SCAN takes HSE06's band edges.", "formation_energy_from_the_elements_in_mid_gap": {"about": "The guest comes from its element at 0 K, and any atom that it replaces returns to its own, so no compound limits their chemical potentials. The Fermi level is in the middle of HSE06's gap, and each method has its own lowest charge there. The elements have r²SCAN's structures and magnetic orders in each method, but for weak moments and moves worth under 0.05 eV, and any change that r²SCAN found in a larger supercell is added in each. Unless it's noted otherwise, the r²SCAN and rev-vdW-DF2 values are VASP's, shifted by our DFT code's difference from it on single points in r²SCAN. The HSE06 value comes from the same code and supercells as its levels, with no dispersion forces. The rev-vdW-DF2 value comes from single points in VASP on r²SCAN's structures and spins, at each charge within 0.5 eV of the lowest in r²SCAN. HSE06's and rev-vdW-DF2's formation energies haven't been checked against measurements.", "r²SCAN": {"program": "VASP, shifted towards our DFT code", "charge": 1, "energy_eV": 5.0}, "HSE06": {"program": "our DFT code", "charge": 1, "energy_eV": 4.89, "by_charge_with_fermi_level_at_valence_band_top_eV": {"+1": 3.98, "0": 5.63}}, "rev-vdW-DF2": {"program": "VASP, shifted towards our DFT code", "charge": 1, "energy_eV": 5.14}, "agreement": {"on_the_sign": "they agree", "spread_eV": 0.25, "spread_as_percent_of_the_mean_size": 5}}, "explaining_quantities": {"about": "These are for the first supercell, and the charges that came out stable, except those whose energy is only an estimate. Each functional relaxes from the last one's structure, and stops once it's predicted to gain under 8 meV more (16 in r²SCAN, after its first step), so distances may be a few hundredths of an Å off its own minimum, or still the last one's. One k-point can split bonds that should be equal, by as much as 6% for a soft centre in a narrow gap, and so a splitting of that size doesn't show a real distortion. A guest's move off its site may be false too. Orbitals are Kohn–Sham ones at the supercell's one k-point, which misses the band edges, and count from that functional's own valence-band top with no correction for the cell's charge, so they aren't transition levels. The nearest atoms needn't all be bonded.", "host_band_edges_on_r²SCAN's_structure_with_the_mean_potentials_aligned": {"r²SCAN": {"valence_band_top_eV": 0.0, "conduction_band_bottom_eV": 1.37}, "HSE06": {"valence_band_top_eV": -0.3, "conduction_band_bottom_eV": 1.52}}, "host_static_permittivity_in_r²SCAN_principal_values": [9.4, 9.4, 9.4], "r²SCAN": {"moments_and_shares": "within VASP's atomic spheres", "nearest_atoms_of_the_replaced_atom_Å": {"As": [2.07, 2.07, 2.08, 2.08]}, "by_charge": {"+1": {"nearest_atoms_Å": {"As": [2.45, 2.45, 2.45, 2.45]}, "guest_off_its_site_Å": 0.09, "largest_move_of_a_host_atom_Å": 0.42, "the_cell's_moment_μB": 0, "highest_filled_orbital": {"eV": -0.22, "percent_on_the_guest": 6}, "lowest_empty_orbital": {"eV": 1.59, "percent_on_the_guest": 11}}, "0": {"nearest_atoms_Å": {"As": [2.47, 2.47, 2.47, 2.48]}, "guest_off_its_site_Å": 0.11, "largest_move_of_a_host_atom_Å": 0.46, "the_cell's_moment_μB": 1, "moment_on_the_guest_μB": 0.04, "highest_filled_orbital": {"eV": 1.45, "percent_on_the_guest": 11}, "lowest_empty_orbital": {"eV": 1.64, "percent_on_the_guest": 10}}}}, "HSE06": {"moments_and_shares": "Hirshfeld's and Voronoi's, in our DFT code", "nearest_atoms_of_the_replaced_atom_Å": {"As": [2.07, 2.07, 2.08, 2.08]}, "by_charge": {"+1": {"nearest_atoms_Å": {"As": [2.44, 2.44, 2.44, 2.44]}, "guest_off_its_site_Å": 0.07, "largest_move_of_a_host_atom_Å": 0.41, "the_cell's_moment_μB": 0, "highest_filled_orbital": {"eV": -0.29, "percent_on_the_guest": 5}, "lowest_empty_orbital": {"eV": 2.11, "percent_on_the_guest": 5}}, "0": {"no_atom_moved_in_this_functional": true, "nearest_atoms_Å": {"As": [2.47, 2.47, 2.47, 2.48]}, "guest_off_its_site_Å": 0.11, "largest_move_of_a_host_atom_Å": 0.46, "the_cell's_moment_μB": 1, "moment_on_the_guest_μB": 0.05, "highest_filled_orbital": {"eV": 1.67, "percent_on_the_guest": 6}, "lowest_empty_orbital": {"eV": 2.13, "percent_on_the_guest": 5}}}}, "DD-RSH-CAM": {"moments_and_shares": "Hirshfeld's and Voronoi's, in our DFT code", "nearest_atoms_of_the_replaced_atom_Å": {"As": [2.07, 2.07, 2.08, 2.08]}, "by_charge": {"+1": {"is_settled": false, "no_atom_moved_in_this_functional": true, "nearest_atoms_Å": {"As": [2.45, 2.45, 2.45, 2.45]}, "guest_off_its_site_Å": 0.09, "largest_move_of_a_host_atom_Å": 0.42, "the_cell's_moment_μB": 0, "highest_filled_orbital": {"eV": -0.26, "percent_on_the_guest": 5}, "lowest_empty_orbital": {"eV": 2.07, "percent_on_the_guest": 5}}, "0": {"is_settled": false, "nearest_atoms_Å": {"As": [2.46, 2.47, 2.48, 2.49]}, "guest_off_its_site_Å": 0.09, "largest_move_of_a_host_atom_Å": 0.46, "the_cell's_moment_μB": 1, "moment_on_the_guest_μB": 0.04, "highest_filled_orbital": {"eV": 1.52, "percent_on_the_guest": 5}, "lowest_empty_orbital": {"eV": 2.1, "percent_on_the_guest": 5}}}}}, "structure": {"host": {"relaxed_in": "r²SCAN", "relaxed_by": "our DFT code", "cell": {"a": 4.784}, "sites": [["B", "4a", 0, 0, 0], ["As", "4c", 0.25, 0.25, 0.25]], "starting_structure": "a measured one from the Crystallography Open Database"}, "defect_in_r²SCAN": {"supercell_vectors_Å": [[-7.177, 0.0, 7.177], [0.0, 7.177, 7.177], [-7.177, 7.177, 0.0]], "the_16_nearest_atoms_from_the_guest_by_charge_Å": {"+1": [["As", 1.44, -1.45, -1.34], ["As", -1.44, 1.45, -1.34], ["As", 1.38, 1.38, 1.48], ["As", -1.38, -1.39, 1.48], ["B", 0.0, 2.44, -2.35], ["B", 0.0, -2.44, -2.35], ["B", 2.44, 0.0, -2.35], ["B", -2.44, 0.0, -2.35], ["B", 2.43, 2.43, 0.09], ["B", -2.43, -2.43, 0.09], ["B", 2.43, -2.44, 0.11], ["B", -2.43, 2.43, 0.11], ["B", 2.42, -0.02, 2.51], ["B", -0.02, 2.42, 2.51], ["B", -2.42, 0.02, 2.51], ["B", 0.02, -2.43, 2.51]], "0": [["As", 1.46, -1.47, -1.35], ["As", -1.46, 1.46, -1.35], ["As", 1.38, 1.39, 1.5], ["As", -1.39, -1.39, 1.5], ["B", 2.44, 0.0, -2.33], ["B", 0.0, 2.44, -2.33], ["B", -0.01, -2.44, -2.33], ["B", -2.45, 0.0, -2.33], ["B", 2.43, -2.43, 0.13], ["B", 2.43, 2.43, 0.12], ["B", -2.43, 2.43, 0.13], ["B", -2.43, -2.43, 0.12], ["B", 2.42, -0.01, 2.54], ["B", -0.02, 2.42, 2.53], ["B", -2.42, 0.01, 2.53], ["B", 0.01, -2.42, 2.53]]}}}, "notes": {"on all the methods": ["Charges from +1 to −1 were calculated, in a supercell of 54 atoms whose images lie 10.1 Å apart. There, at one mean-value k-point, away from Γ, VASP relaxed 23 defect structures with PBEsol, and then, with r²SCAN, the best at each charge that the defect held. A relaxation stops, often at its first step in the second functional, once it is predicted to gain under 4 meV more in the first or 8 meV in the second (16 after its first step), and that gain is counted. One that runs out of steps may have up to 50 meV left. The size correction (after Kumagai and Oba) uses a static permittivity of 9.4. Of the structures in PBEsol, 12 began from random distortions, at charges of +1, 0 and −1. Where PBEsol left other forms near the best there, the lowest few were relaxed in r²SCAN too. That stage found no clearly lower state that is counted.", "Every value leaves out spin–orbit coupling, which in r²SCAN narrows the host's gap by 0.07 eV (5%).", "The host was relaxed with its symmetry kept. On a coarser k-mesh that both codes took, VASP's gap with the supercell's PAW files differs from our DFT code's in HSE06 by +0.004 eV (+0.2%), and in DD-RSH-CAM by +0.047 eV (+2.6%). The conduction-band bottom is set by our DFT code's gap, so depths below it from VASP's cells would change by as much against VASP's own.", "DD-RSH-CAM's share of exact exchange comes from the electronic permittivity in r²SCAN, and wasn't made self-consistent. Fitted to the screening in the random-phase approximation on r²SCAN's bands, its inverse range is 1.37 Å⁻¹.", "The search can still miss a lower structure. In 91 settled defects of a random sample, twelve further random starting structures at each charge that they held lowered the least energy at some Fermi level by over 0.1 eV in 11, in r²SCAN's first supercell. The median of those falls was 0.4 eV (17% of the gap), and the largest 1.9 eV. Counting unstable charges too, 27 of 424 states fell by over 0.1 eV. This record's values include no such further random structures.", "To scale any error here, 0.1 eV is 5.5% of this crystal's gap in HSE06. The tests and other runs of ours that the methods' notes cite mostly used earlier builds of the programs."], "on r²SCAN": ["Aligned by the mean electrostatic potential, HSE06's valence-band top lies 0.30 eV below r²SCAN's, and its conduction-band bottom 0.15 eV above r²SCAN's, whose gap is 1.37 eV with the supercell's settings. Unless it is said below, a deep level stays put while those edges move, so its depth changes by that edge's shift.", "With r²SCAN, VASP also relaxed the states that are stable or nearly so in a larger supercell, of 128 atoms whose images lie 13.5 Å apart, and corrected them likewise. That changed their energies by −0.38 eV at +1 and −0.45 eV at 0. In that cell they and the perfect crystal were last relaxed with four k-points in place of one, which by itself changed their energies by up to 0.01 eV, except that a state with a trapped or a widely spread carrier kept one, and takes that change from a state without it. The results include those changes, while the structures are the first cell's. Any other charge takes the change of the nearest one that was repeated. Counting from the valence-band top, the first cell alone gave (+1/0) shallow, about 0.046 eV from the conduction-band bottom by a hydrogen-like model. A still larger cell might move the formation energy by up to as much again, either way.", "At a charge of 0 the electron has a wide orbital made of the band's own states, so that electron's energy is counted from the conduction-band bottom, and moves with it from r²SCAN to HSE06.", "At a charge of +1, it has 4 As at 2.45 Å, where B had 4 As at 2.07 Å. At a charge of 0, with one unpaired electron and 43% of the atoms' spin on four As and one Pb, it has 4 As at 2.47 Å, where B had 4 As at 2.07 Å.", "These energies put the crystal 23 meV per atom above its competing phases of other formulas, which is within the functional's error, so it is taken as level with them, which narrows the chemical potentials' range or fixes them.", "Spin–orbit coupling is left out, and could move a level in the 6p shell of Pb by half an eV or more, though hardly one in its 6s shell. At a charge of −1 the extra electrons spread widely from each of the search's usual starting structures that settled in PBEsol, whose conduction band lies too low. So four distorted starting structures were relaxed again at a k-point where that band lies 0.25 eV higher. None gave a settled structure with those electrons localised in the gap. A DX centre isn't ruled out.", "With the Fermi level at the valence-band top, the formation energy is 7.98 eV at a charge of −1. By these runs that charge is never stable, and in a larger cell the defect may not keep it.", "The supercell's shape and volume were held, and the strain around this Pb reaches its images, so the formation energies may be too high or too low.", "The level (+1/0) is probably shallow, since nearly all of its depth is the correction for the cell's size.", "The chemical potentials rest on energies at 0 K in r²SCAN, by our DFT code, of the elements, the host and any competing phases, each relaxed within its symmetry and searched for lower magnetic states in small cells. Those phases were picked from lists of known and predicted crystals by earlier calculations and learned potentials' estimates, so one may have been missed. Unmeasured cells that seem to be only the host with a little of the guest weren't counted.", "The potentials depend on a compound of which our lists have no measured structure. If it isn't really so stable, the defect would usually cost less.", "Only the nearest neighbours are listed, so longer bonds may be left out."], "on HSE06": ["Our DFT code then relaxed the perfect cell and three of the defect's structures in HSE06, on the same lattice. The perfect cell's atoms hardly moved. The valence-band top is the perfect cell's highest level, moved by HSE06's step from its k-point to the true top, and the gap of 1.8 eV is HSE06's by our DFT code.", "A carrier is widely spread in the hybrid. Such an electron's level is less sure.", "At each structure's end our DFT code searched for a lower electronic state, with the net spin free. The atoms were held in that search, so it can miss a state that is lower only once they have moved. For the states that count it found none more than 0.03 eV lower.", "With r²SCAN, VASP also relaxed the states that are stable or nearly so in a larger supercell, of 128 atoms whose images lie 13.5 Å apart, and corrected them likewise. That changed their energies by −0.38 eV at +1 and −0.45 eV at 0. In that cell they and the perfect crystal were last relaxed with four k-points in place of one, which by itself changed their energies by up to 0.01 eV, except that a state with a trapped or a widely spread carrier kept one, and takes that change from a state without it. HSE06 wasn't run in that cell, and its energies at those charges are given the same changes. Any other charge takes the change of the nearest one that was repeated.", "As the Fermi level rises through the gap, the defect's charge goes from +1 to 0. (+1/0) lies 1.65 eV above the valence-band top and 0.18 eV below the conduction-band bottom. No negative state was found to be stable in the gap (though the crossing (0/−1) lies only 0.23 eV inside the conduction band).", "Counting from the valence-band top, the study from r²SCAN's energies, in the same gap, has (+1/0) at 1.74 eV.", "At a charge of +1, it has 4 As at 2.44 Å, where B had 4 As at 2.07 Å. At a charge of 0, with one unpaired electron, it has 4 As at 2.47 Å, where B had 4 As at 2.07 Å.", "The defect's own relaxation in HSE06 gained 0.00 eV at +1, 0.00 eV at 0 and 0.01 eV at −1. At a charge of 0 a carrier has a wide orbital, which in so small a cell gains up to 0.18 eV too much by exchange with itself, so it may be bound that much less.", "The following capture's numbers are only for information, and aren't settled, since a carrier has a wide orbital, which so small a cell confines. At a charge of 0 the defect can capture a hole from the valence-band top, which frees 1.65 eV. The atoms then move, by 0.9 amu^½ Å in mass-weighted distance, and give 0.06 eV to phonons, so the emission peaks at 1.59 eV. They relax too little within the cell for the phonons' energy to be told from noise, but by a classical estimate the band is 0.13 eV wide at half its height at 300 K. As it came, that energy is 43 meV, for a Huang–Rhys factor of 1.4, which is only for information. The two states' parabolas cross 10.3 eV up, which is the classical barrier to capture without light. Any error in HSE06's gap passes into these energies.", "Spin–orbit coupling is left out, and could move a level in the 6p shell of Pb by half an eV or more, though hardly one in its 6s shell. At a charge of −1 the extra electrons spread widely from each of the search's usual starting structures that settled in PBEsol, whose conduction band lies too low. So four distorted starting structures were relaxed again at a k-point where that band lies 0.25 eV higher. None gave a settled structure with those electrons localised in the gap. A DX centre isn't ruled out.", "Only the nearest neighbours are listed, so longer bonds may be left out."], "on DD-RSH-CAM": ["Our DFT code then relaxed the perfect cell and three of the defect's structures in DD-RSH-CAM, on the same lattice. The perfect cell's atoms hardly moved. The valence-band top is the perfect cell's highest level, moved by DD-RSH-CAM's step from its k-point to the true top, and the gap of 1.8 eV is DD-RSH-CAM's by our DFT code. DD-RSH-CAM's share of exact exchange falls from 100% at short range to 11% at long range, which is the inverse of the crystal's electronic permittivity, and is half way between at 0.3 Å.", "At each structure's end our DFT code searched for a lower electronic state, with the net spin free. The atoms were held in that search, so it can miss a state that is lower only once they have moved. For the states that count it found none more than 0.03 eV lower.", "With r²SCAN, VASP also relaxed the states that are stable or nearly so in a larger supercell, of 128 atoms whose images lie 13.5 Å apart, and corrected them likewise. That changed their energies by −0.38 eV at +1 and −0.45 eV at 0. In that cell they and the perfect crystal were last relaxed with four k-points in place of one, which by itself changed their energies by up to 0.01 eV, except that a state with a trapped or a widely spread carrier kept one, and takes that change from a state without it. DD-RSH-CAM wasn't run in that cell, and its energies at those charges are given the same changes. Any other charge takes the change of the nearest one that was repeated.", "Its levels in DD-RSH-CAM aren't settled, since at a charge of 0 a carrier has a wide orbital, which in so small a cell gains up to 0.2 eV too much by exchange with itself.", "Counting from the valence-band top, the study from r²SCAN's energies, in HSE06's gap of 1.8 eV, has (+1/0) at 1.74 eV. That puts (+1/0) 0.09 eV below HSE06's conduction-band bottom.", "These further numbers aren't settled. By DD-RSH-CAM's own states, at +1, 0 and −1, (+1/0) lies 0.24 eV below the conduction-band bottom. The energy of so spread an electron depends on the cell. At its one k-point, the perfect crystal's lowest empty level lies 0.58 eV above the conduction-band bottom, and the electron gains up to 0.22 eV by exchange with itself."]}, "run_times": ["HSE06 single point, with a search for lower states, in our DFT code, 2 runs (54 atoms): 46 to 76 s each on 8 vCPUs (AMD EPYC, Intel Xeon).", "HSE06 relaxation, with a search for lower states, in our DFT code, 4 runs (54 atoms): 43 to 556 s each on 8 vCPUs (AMD EPYC, Intel Xeon).", "HSE06 band edges of the host in our DFT code (2 atoms): 4 s on 16 vCPUs (AMD EPYC).", "DD-RSH-CAM single point, with a search for lower states, in our DFT code (54 atoms): 85 s on 8 vCPUs (AMD EPYC).", "DD-RSH-CAM relaxation, with a search for lower states, in our DFT code, 4 runs (54 atoms): 68 to 848 s each on 8 vCPUs (AMD EPYC, Intel Xeon).", "DD-RSH-CAM band edges of the host in our DFT code (2 atoms): 4 s on 16 vCPUs (AMD EPYC).", "HSE06 single point of a reference in our DFT code, 2 runs (1 to 12 atoms): 15 to 18 s each on 8 vCPUs (AMD EPYC).", "r²SCAN single point, with a search for lower states, in our DFT code, 3 runs (54 atoms): 39 to 89 s each on 8 vCPUs (AMD EPYC, Intel Xeon).", "r²SCAN single point of a reference in our DFT code, 2 runs (1 to 12 atoms): 3 to 4 s each on 8 vCPUs (AMD EPYC, Intel Xeon)."]}